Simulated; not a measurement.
{"film": "borosilicate glass with four B to 15 Si", "gas": "H₂", "method": "Plane-wave PAW DFT in VASP 6.6.1, at Γ, in fixed periodic cells with one neutral molecule or atom of the gas. The learned potential PET-MAD-S 1.6, with D3, proposed the sites and paths, and chose the optimiser's steps. Any structure here was then relaxed on r²SCAN+rVV10's own forces, with a cutoff of 400 eV and VASP's standard PAW datasets for most non-metals. Those settings also gave the vibrations, and leave multiple bonds such as N₂'s about 1% too long. Energies are single points at those structures, with more accurate datasets and a cutoff of 600 eV, in r²SCAN+rVV10, rev-vdW-DF2, PBE0-D3(BJ) and r²SCAN. The last lacks long-range dispersion, and any of them may prefer another site or path than the first's. Spin is assumed to be absent. Energies have no zero-point or thermal term, unless they say so.", "cells": "The film is modelled by 5 periodic cells, with no surface, which were chosen from 12 for a low energy and a wide gap. Each was built from chosen groups, with no dangling bond, by Wooten, Winer and Weaire's bond switching on our own rough springs, at a chosen 2.12 g/cm³, so its chemistry is assumed, and a deposited film has more defects. The learned potential PET-MAD-S 1.6 then relaxed each, with or without a brief anneal, and kept whichever of 40 or more local disturbances lowered it, and r²SCAN+rVV10 relaxed it to zero stress. This case tried 5 of them, with their atoms relaxed again in VASP.", "check_against_measurements": "This case has no verdict of its own. r²SCAN+rVV10's medians, with zero-point energy, were compared with measurements by marks that were set beforehand. For He, Ne, H₂, O₂, Ar and N₂ in plain, melt-quenched amorphous SiO₂ they're 0.07 eV from silica glass's heats of solution on average, and five bind too strongly. That passes the mark of 0.1 eV, but is 64% of their mean size, so it shows little more than that they're small. SiO₂ of ordinary density that was built by bond switching does the same.", "known_errors": "These are in r²SCAN+rVV10, with percentages of the values' mean size. A case's cells scatter by 0.12 eV (33%) on average, as a standard deviation, so a median of five is itself rough. In cells of 22 films, nearly all of light elements, eight k-points, relaxing at the final settings, or single points in a second code (our DFT code) each moved the value by at most 0.006 eV (under 2%) on average, as did eight copies of the cell with one molecule, in the learned potential. A harder search from another seed found a site more than 0.05 eV lower in 1 of 30 cells, by 0.38 eV (57% of that one).", "film_alone": {"atoms_in_a_cell": {"Si": 30, "B": 8, "O": 72}, "density_g_per_cm3": 2.19, "median_gap_at_Γ_eV": {"r²SCAN+rVV10": 6.21, "rev-vdW-DF2": 5.44, "PBE0-D3(BJ)": 8.28, "r²SCAN": 6.35}}, "definitions": "A cell's energy of solution is that of moving one molecule or atom from the vacuum to the lowest site found in that cell, and is negative where it binds. The gas has to stay whole, with no new covalent bond, though it may bind to a metal's ion, and H₂O, NH₃, HF and H₂ to any cation. The potential relaxed it from dozens of starts in each cell, and r²SCAN+rVV10 from the lowest few of those. A real film also has rare sites that cells so small lack, which could hold the first of a gas more tightly. The gas's vibrations are harmonic, with the film held. One whose force constant is negative or under 0.05 eV/Å² is listed as soft, and is raised to that wherever it's used. The film's strain energy is that of its atoms as they stand, with the gas taken away, minus the relaxed film's. Two of the film's atoms count as bonded up to 0.33 Å beyond their covalent radii's sum, but not a metal to a metal, Si or Ge, nor two cations that only share an edge. A bond is listed as broken or made only if their distance also changes by more than 0.5 Å.", "cells_with_a_value": 5, "free_gas_in_r²SCAN+rVV10": {"bonds_Å": [0.742], "wavenumbers_per_cm": [4400]}, "median_energy_of_solution_eV": {"r²SCAN+rVV10": -0.13, "rev-vdW-DF2": -0.14, "PBE0-D3(BJ)": -0.15, "r²SCAN": -0.04}, "methods_with_dispersion_agree": {"on_the_sign": true, "spread_eV": 0.02, "as_a_percent_of_r²SCAN+rVV10's": 15}, "r²SCAN+rVV10's_median_with_the_gas's_zero-point_energy_eV": -0.07, "by_cell": {"cell 1": {"energy_above_the_free_gas_eV": {"r²SCAN+rVV10": -0.13, "rev-vdW-DF2": -0.14, "PBE0-D3(BJ)": -0.15, "r²SCAN": -0.04}, "r²SCAN+rVV10": {"zero-point_energy_above_the_free_gas's_eV": 0.05, "gas's_wavenumbers_per_cm": ["soft", 120, 150, 250, 260, 4360], "gas's_bonds_Å": [0.746], "nearest_contacts_Å": "H···O 2.68, H···O 2.68, H···O 2.94, H···O 3.06, H···O 3.24, H···O 3.25", "gas's_Bader_charge": 0.0, "from_its_centre_to_the_untouched_film's_nearest_atom_Å": 2.98, "film's_largest_move_Å": "O 0.06", "film's_strain_energy_eV": 0.0, "film's_bonds_changed": "none", "gas's_atoms_from_its_centre_Å": "H -0.10 -0.08 0.35; H 0.10 0.08 -0.35", "film's_atoms_within_4_Å_of_that_centre": "O -1.90 0.02 2.33; O -0.03 1.24 -2.76; O 2.32 1.44 -1.70; O 2.27 -2.33 -0.28; O 2.36 1.66 1.57; O 0.94 -2.41 2.04; O -2.51 0.71 -2.19; O -3.51 0.33 0.22; B 1.59 2.80 1.52; Si 1.36 -3.23 0.71; Si -3.04 0.93 1.66; O 0.00 -3.65 -0.03; O -2.41 2.41 1.41; Si 1.30 2.13 -2.75; O -1.12 3.51 -0.58; O 1.37 3.47 0.36; O 3.76 -0.49 0.78; Si -1.53 1.27 -3.33; Si -1.11 0.03 3.75; O 0.04 1.15 3.81"}}, "cell 2": {"energy_above_the_free_gas_eV": {"r²SCAN+rVV10": -0.13, "rev-vdW-DF2": -0.14, "PBE0-D3(BJ)": -0.15, "r²SCAN": -0.05}, "r²SCAN+rVV10": {"zero-point_energy_above_the_free_gas's_eV": 0.05, "gas's_wavenumbers_per_cm": ["soft", 130, 180, 200, 290, 4350], "gas's_bonds_Å": [0.746], "nearest_contacts_Å": "H···O 2.78, H···O 2.91, H···B 2.92, H···O 3.19, H···O 3.20, H···O 3.20", "gas's_Bader_charge": 0.0, "from_its_centre_to_the_untouched_film's_nearest_atom_Å": 2.95, "film's_largest_move_Å": "O 0.11", "film's_strain_energy_eV": -0.01, "film's_bonds_changed": "none", "gas's_atoms_from_its_centre_Å": "H 0.21 -0.01 -0.31; H -0.21 0.01 0.31", "film's_atoms_within_4_Å_of_that_centre": "B -0.97 -2.81 0.18; O -2.15 -2.16 0.42; O 0.49 0.90 -2.93; O 2.49 0.21 2.02; O 2.36 -2.11 0.84; O -0.12 -3.05 1.22; O 1.98 2.46 -1.33; O -0.69 -3.25 -1.07; Si 3.27 -0.77 0.98; O 3.54 -0.13 -0.48; Si 1.31 -2.80 1.89; O 1.13 -1.77 3.13; Si 1.25 2.32 -2.78; O -1.72 -0.38 -3.50; Si 1.89 -0.38 3.44"}}, "cell 3": {"energy_above_the_free_gas_eV": {"r²SCAN+rVV10": -0.12, "rev-vdW-DF2": -0.14, "PBE0-D3(BJ)": -0.14, "r²SCAN": -0.04}, "r²SCAN+rVV10": {"zero-point_energy_above_the_free_gas's_eV": 0.05, "gas's_wavenumbers_per_cm": ["soft", 120, 150, 200, 240, 4360], "gas's_bonds_Å": [0.746], "nearest_contacts_Å": "H···O 2.75, H···O 2.77, H···O 3.15, H···B 3.28, H···Si 3.39, H···O 3.49", "gas's_Bader_charge": 0.0, "from_its_centre_to_the_untouched_film's_nearest_atom_Å": 3.07, "film's_largest_move_Å": "O 0.03", "film's_strain_energy_eV": 0.0, "film's_bonds_changed": "none", "gas's_atoms_from_its_centre_Å": "H 0.15 -0.34 0.03; H -0.15 0.34 -0.03", "film's_atoms_within_4_Å_of_that_centre": "O 0.31 -2.48 1.79; O 1.30 -2.50 -1.22; O 0.47 1.31 2.90; B -0.20 0.17 3.25; O 0.30 -1.29 -3.32; Si 1.66 -1.79 -2.63; O 2.67 -0.53 -2.49; O 0.55 -0.94 3.55; O -3.63 -0.80 0.29; O -1.54 0.13 3.39; O -2.77 -1.55 -2.10; O 3.64 -1.12 0.27; B 0.65 -2.19 3.08; O 3.02 0.51 2.38; O 3.62 1.55 0.05; B 0.16 -3.76 1.34"}}, "cell 4": {"energy_above_the_free_gas_eV": {"r²SCAN+rVV10": -0.13, "rev-vdW-DF2": -0.11, "PBE0-D3(BJ)": -0.13, "r²SCAN": -0.03}, "r²SCAN+rVV10": {"zero-point_energy_above_the_free_gas's_eV": 0.07, "gas's_wavenumbers_per_cm": ["soft", 150, 240, 270, 360, 4360], "gas's_bonds_Å": [0.746], "nearest_contacts_Å": "H···O 2.61, H···O 2.77, H···O 2.94, H···O 2.95, H···O 3.00, H···O 3.02", "gas's_Bader_charge": 0.0, "from_its_centre_to_the_untouched_film's_nearest_atom_Å": 2.86, "film's_largest_move_Å": "O 0.05", "film's_strain_energy_eV": 0.0, "film's_bonds_changed": "none", "gas's_atoms_from_its_centre_Å": "H -0.34 0.00 -0.15; H 0.34 0.00 0.15", "film's_atoms_within_4_Å_of_that_centre": "O 1.39 1.30 2.15; O -0.80 0.34 -2.86; O -1.20 -2.65 0.81; O 0.59 2.36 -2.01; O 2.86 0.21 -1.35; O -2.81 0.64 1.43; O 1.13 -2.17 2.10; O -0.66 -2.23 -2.24; O 0.61 3.17 0.47; Si 0.45 2.60 1.95; Si 0.31 -3.14 1.10; O 1.02 -3.19 -0.35; O -1.04 2.17 2.39; O -3.27 -1.18 -0.02; O 1.92 -1.72 -2.34; Si 0.83 -2.82 -1.92; B -3.61 0.04 0.52; Si 1.35 3.30 -0.96; Si -0.24 1.80 -3.24; Si -1.26 -1.15 -3.30; B 2.97 -0.87 -2.19; Si -2.79 -2.46 0.85"}}, "cell 5": {"energy_above_the_free_gas_eV": {"r²SCAN+rVV10": -0.14, "rev-vdW-DF2": -0.16, "PBE0-D3(BJ)": -0.16, "r²SCAN": -0.06}, "r²SCAN+rVV10": {"zero-point_energy_above_the_free_gas's_eV": 0.04, "gas's_wavenumbers_per_cm": ["soft", 120, 140, 150, 230, 4350], "gas's_bonds_Å": [0.747], "nearest_contacts_Å": "H···O 2.86, H···O 3.08, H···O 3.09, H···O 3.20, H···O 3.21, H···O 3.22", "gas's_Bader_charge": 0.01, "from_its_centre_to_the_untouched_film's_nearest_atom_Å": 3.18, "film's_largest_move_Å": "O 0.02", "film's_strain_energy_eV": 0.0, "film's_bonds_changed": "none", "gas's_atoms_from_its_centre_Å": "H 0.15 -0.16 0.30; H -0.15 0.16 -0.30", "film's_atoms_within_4_Å_of_that_centre": "O -2.26 0.25 -2.23; O -1.33 1.06 2.71; O 3.20 -0.52 0.65; O -1.68 2.77 0.79; O 2.05 -2.70 -0.18; O 0.23 -0.98 -3.26; O 0.72 3.34 -0.07; O -1.70 -2.25 -1.96; B -1.26 -0.21 3.22; O -3.35 -1.13 -0.19; Si -2.88 -1.16 -1.73; O -0.07 -0.80 3.47; Si -2.47 1.87 1.88; O 3.01 2.05 0.24; O -3.46 0.76 1.24; Si 3.36 -1.79 -0.35"}}}, "run_times": ["r²SCAN+rVV10 relaxation and vibrations of the free gas, in VASP (2 atoms): 198 s on 16 vCPUs (AMD EPYC).", "single points in r²SCAN+rVV10, then rev-vdW-DF2, then r²SCAN, then PBE0-D3(BJ), in VASP, 16 runs (2 to 112 atoms): 162 to 2,292 s each on 16 vCPUs (AMD EPYC, Intel Xeon).", "r²SCAN+rVV10 relaxation of the film alone, in VASP, 7 runs (110 atoms): 258 to 4,712 s each on 16 vCPUs (AMD EPYC, Intel Xeon).", "the search for sites and paths with the learned potential PET-MAD-S 1.6, 5 runs (112 atoms): 2,220 to 9,942 s each on 16 vCPUs (AMD EPYC, Intel Xeon).", "r²SCAN+rVV10 relaxation of the gas at a site, in VASP, 20 runs (112 atoms): 188 to 493 s each on 16 vCPUs (AMD EPYC, Intel Xeon).", "r²SCAN+rVV10 search for the saddle at a top, in VASP, 21 runs (112 atoms): 306 to 2,461 s each on 16 vCPUs (AMD EPYC, Intel Xeon).", "r²SCAN+rVV10 relaxations from both sides of the highest top, in VASP, 5 runs (112 atoms): 1,122 to 2,042 s each on 16 vCPUs (AMD EPYC).", "single points in r²SCAN+rVV10, in VASP, 10 runs (110 atoms): 235 to 424 s each on 16 vCPUs (AMD EPYC, Intel Xeon).", "r²SCAN+rVV10 vibrations of the gas in the held film, in VASP, 10 runs (112 atoms): 443 to 831 s each on 16 vCPUs (AMD EPYC)."]}